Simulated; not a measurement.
{"formula": "Na2SeO4", "space_group": "Fddd", "property": "relaxed structure and formation energy", "method": {"name": "r²SCAN", "program": "dft", "known_error": "On oxides and halides in our tests, it missed measured formation enthalpies by 0.07 eV per atom and volumes by 1% on average. Its competing phases and elements may have used one too. Put on one zero, their energies agreed within 0.13 meV per atom in nine of ten, but about one magnetic run in fifty ended in another state."}, "notes": ["A learned potential took the relaxation's first steps, and DFT finished it. No distortion of lower symmetry was looked for, except any that an order of spins or orbitals brings, so the crystal may be unstable against one.", "The hull is built from a list of measured and predicted phases of these elements, in the same method. Most of those were relaxed by a learned potential and then loosely by DFT, which in a few left the potential's cell as it was.", "The formation energy is relative to bcc Na, trigonal Se and O₂ molecules.", "The gap in r²SCAN is typically 20 to 30% too narrow, by our tests."], "structure": {"origin_choice": 2, "cell": {"a": 6.091, "b": 10.09, "c": 12.549}, "sites": [["Na", "16f", 0.125, 0.4403, 0.125], ["Se", "8a", 0.125, 0.125, 0.125], ["O", "32h", 0.03, 0.2763, 0.4477]], "relaxed_in": "r²SCAN", "before_relaxation": {"source": "a measured one from the Crystallography Open Database", "space_group": "Fddd", "origin_choice": 2, "cell": {"a": 6.099, "b": 10.163, "c": 12.59}, "sites": [["Na", "16f", 0.125, 0.441, 0.125], ["Se", "8a", 0.125, 0.125, 0.125], ["O", "32h", 0.0316, 0.2789, 0.4491]]}}, "values": {"formation_energy_eV_per_atom": -1.49, "energy_above_hull_meV_per_atom": 0, "cohesive_energy_eV_per_atom": 3.78, "band_gap_eV": 4.38, "gap_is_direct": false, "least_direct_gap_eV": 4.44, "density_g_per_cm3": 3.25, "volume_Å3_per_atom": 13.77, "magnetic_order": "none", "dimensions_of_bonding": 3, "is_polar": false, "nearest_neighbours_Å": {"Se–O": 1.65, "Na–O": 2.32}, "neighbours": {"Na": "6 O (2 at 2.32, 2 at 2.45 and 2 at 2.55 Å)", "Se": "4 O at 1.65 Å [SeO₄ tetrahedron, angles 106 to 113°]", "O": "1 Se at 1.65 Å and 3 Na (1 at 2.32, 1 at 2.45 and 1 at 2.55 Å)"}, "shortest_distances_of_other_pairs_Å": {"Na–Na": 3.32}, "lowest_mixture_of_other_formulas": [{"formula": "Na12(SeO6)(SeO4)3", "space_group": "Pnma", "share_of_atoms": 0.607, "formation_energy_eV_per_atom": -1.485, "structure_is_from": "the Materials Project"}, {"formula": "Na2Se2O7", "space_group": "P-1", "share_of_atoms": 0.393, "formation_energy_eV_per_atom": -1.155, "structure_is_from": "the Materials Project"}], "energy_above_that_mixture_meV_per_atom": -135}, "measured": ["Measured at an unlisted temperature: a = 6.099 Å, b = 10.163 Å and c = 12.590 Å (Kálmán and Cruickshank, Acta Crystallographica B 26, 436, 1970; COD 2106359). The relaxed volume is 1.2% smaller. In the measured cell, the relaxed fractional coordinates put every atom within 0.04 Å of its measured place.", "The measured enthalpy of formation is −1.579 eV per atom, taken here to be of the form with space group Fddd (quoted by Armstrong et al., Proceedings of the National Academy of Sciences of the United States of America, 2011).", "A measured enthalpy of formation is usually for about 298 K, and from the elements in their standard states. It includes zero-point motion and the heat that the compound and its elements take up from 0 K, which a calculated formation energy leaves out.", "Measured: density 3.21 g/cm³ (290 K).", "Measured: density 3213 kg/m³ (290 K).", "Measured: density 3.213 g/cm³ (orthorhombic, 290.55 K).", "Measured: formation enthalpy -1069 kJ/mol (298 K).", "Measured: formation enthalpy -1080 kJ/mol (orthorhombic, 298 K).", "Measured: volume 13.94 Å³/atom (diffraction)."], "notes_on_the_results": {"notes": ["Through its 6 O, Na shares edges with 4 Na and 1 Se, and corners with 4 Na (Na–O–Na 124°) and 4 Se. Through its 4 O, Se shares edges with 2 Na, and corners with 8 Na.", "Learned potentials relaxed some other structures of this formula and put them higher, and DFT didn't calculate them, so one may still be lower. The nearest are in space groups Pnma and Cmcm, and are estimated to lie about 20 and 20 meV per atom higher.", "The relaxed crystal is itself among the listed phases, one from the Materials Project, and the Materials Project or the COD lists a sample in its space group.", "No moments survive from a start with parallel spins.", "The band gap is indirect, from a point near k = (0, 0.41, 0) to Γ. At their nearest, the two edges' k-points lie 0.25 Å⁻¹ apart. The least direct gap lies at Γ. Here k is in the reciprocal axes of the conventional cell."]}, "run_times": {"relaxation_and_ground_state": ["r²SCAN single point, 2 runs (14 atoms): 11 s (48 k-points, spin-polarised) and 12 s (180 k-points) on 4 vCPUs (AMD EPYC).", "r²SCAN relaxation (14 atoms, 48 k-points, 5 steps): 9 s on 4 vCPUs (AMD EPYC).", "r²SCAN single point with band energies, 2 runs (14 atoms, 48 k-points): 8 s (bands at 18 k-points) and 11 s (bands at 58 k-points) on 4 vCPUs (AMD EPYC).", "Together these used 3.4 vCPU-minutes."]}}